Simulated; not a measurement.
{"formula": "ZnMnSnSe4", "space_group": "Imma", "property": "relaxed structure and formation energy", "method": {"name": "r²SCAN", "program": "dft", "known_error": "On magnetic metals in our tests, it missed measured formation enthalpies by 0.08 eV per atom and volumes by 2% on average. Its competing phases and elements may have used any of our builds. Put on one zero, their energies agreed within 0.13 meV per atom in nine of ten, but about one magnetic run in fifty ended in another state."}, "notes": ["A learned potential took the relaxation's first steps, and DFT finished it. No distortion of lower symmetry was looked for, except any that an order of spins or orbitals brings, so the crystal may be unstable against one.", "The values with spin–orbit coupling rest on a further run, with no atom moved and the spins started along c. All the others leave it out.", "The hull is built from a list of measured and predicted phases of these elements, in the same method. Most of those were relaxed by a learned potential and then loosely by DFT, which in a few left the potential's cell as it was.", "In our tests the cohesive energies of 22 transition metals missed by 0.4 eV per atom on average, and a compound carries its elements' errors in proportion.", "The states at the Fermi level are averaged over about 0.1 eV.", "A label such as Se1 counts that element's sites, in the structure's order.", "Our list of phases has no other structure of this formula, so none was compared.", "Without a U, r²SCAN can turn an insulating sulfide or selenide with moments into a metal, as r²SCAN did GaV₄S₈ in our tests, though most such metals had no gap in HSE06 either.", "r²SCAN can give a metal moments that are too large, or that the real one lacks, and can choose the wrong order."], "structure": {"cell": {"a": 7.661, "b": 7.832, "c": 11.081}, "sites": [["Zn", "4e", 0, 0.25, 0.6438], ["Mn", "4c", 0.25, 0.25, 0.25], ["Sn", "4a", 0, 0, 0], ["Se", "8h", 0, 0.0182, 0.2439], ["Se", "8i", 0.2495, 0.25, 0.4945]], "relaxed_in": "r²SCAN", "before_relaxation": {"source": "a calculated one from the Alexandria database", "space_group": "Imma", "cell": {"a": 7.727, "b": 7.846, "c": 11.155}, "sites": [["Zn", "4e", 0, 0.25, 0.6371], ["Mn", "4c", 0.25, 0.25, 0.25], ["Sn", "4a", 0, 0, 0], ["Se", "8h", 0, 0.0226, 0.2472], ["Se", "8i", 0.2456, 0.25, 0.487]]}}, "values": {"formation_energy_eV_per_atom": -0.649, "energy_above_hull_meV_per_atom": 46, "cohesive_energy_eV_per_atom": 3.23, "band_gap_eV": 0.0, "states_at_fermi_level_per_eV_per_atom": 0.14, "unenhanced_sommerfeld_coefficient_mJ_per_K2_per_mol_of_atoms": 0.34, "density_g_per_cm3": 5.54, "volume_Å3_per_atom": 23.74, "magnetic_order": "antiferromagnetic", "kind_of_order_is_decided_in_this_method": true, "net_moment_μB_per_formula_unit": 0.0, "formation_energy_with_spin_orbit_eV_per_atom": -0.646, "band_gap_with_spin_orbit_eV": 0.0, "states_at_fermi_level_with_spin_orbit_per_eV_per_atom": 0.14, "dimensions_of_bonding": 3, "is_polar": false, "nearest_neighbours_Å": {"Zn–Se": 2.44, "Mn–Se": 2.64, "Sn–Se": 2.71}, "neighbours": {"Zn": "4 Se (2 at 2.44 and 2 at 2.53 Å) [ZnSe₄ tetrahedron, angles 98 to 119°]", "Mn": "6 Se (4 at 2.64 and 2 at 2.71 Å) [MnSe₆ octahedron, angles 87 to 93°]", "Sn": "6 Se (2 at 2.71 and 4 at 2.74 Å) [SnSe₆ octahedron, angles 87 to 93°]", "Se1": "1 Zn at 2.44 Å, 2 Mn at 2.64 Å and 1 Sn at 2.71 Å", "Se2": "1 Zn at 2.53 Å, 1 Mn at 2.71 Å and 2 Sn at 2.74 Å"}, "shortest_distances_of_other_pairs_Å": {"Mn–Mn": 3.83, "Mn–Sn": 3.9, "Sn–Sn": 3.92}, "lowest_mixture_of_other_formulas": [{"formula": "SnSe2", "space_group": "P-3m1", "share_of_atoms": 0.429, "formation_energy_eV_per_atom": -0.426, "structure_is_from": "the Materials Project"}, {"formula": "MnSe", "space_group": "F-43m", "share_of_atoms": 0.286, "formation_energy_eV_per_atom": -0.94, "structure_is_from": "the Materials Project"}, {"formula": "ZnSe", "space_group": "F-43m", "share_of_atoms": 0.286, "formation_energy_eV_per_atom": -0.851, "structure_is_from": "the Materials Project"}], "energy_above_that_mixture_meV_per_atom": 46}, "notes_on_the_results": {"notes": ["Through its 4 Se, Zn shares corners with 6 Mn and 6 Sn. Through its 6 Se, Mn shares edges with 2 Mn and 4 Sn, and corners with 6 Zn. Through its 6 Se, Sn shares edges with 4 Mn and 2 Sn, and corners with 6 Zn.", "The formation energy is relative to hcp Zn, antiferromagnetic δ-Mn (lower in r²SCAN than its usual form), grey Sn and trigonal Se.", "The MnSe in the mixture lies 40 meV per atom below its usual form, which is in space group Fm-3m (COD 1541251).", "It has no gap, as the valence and conduction bands overlap, by at least 0.53 eV.", "With spin–orbit coupling it has no gap, as the valence and conduction bands overlap by at least 0.51 eV. Without it there is none, as they overlap by at least 0.53 eV. The two overlaps come from different k-points, so a change in them needn't all be the coupling's."]}, "run_times": {"relaxation_and_ground_state": ["The learned potential PET-OMat, first guess at the structure, which DFT may not use (14 atoms): 10 s on 4 vCPUs (AMD EPYC).", "r²SCAN single point (14 atoms, 3×3×3 k-mesh, spin-polarised): 17 s on 4 vCPUs (AMD EPYC).", "r²SCAN single point, 12 runs (spin-polarised): from 12 s (14 atoms, 5×5×5 k-mesh, light settings) to 61 s (28 atoms, 160 k-points) on 16 vCPUs (AMD EPYC), summing to 4.6 min.", "r²SCAN relaxation, 4 runs (spin-polarised): from 39 s (14 atoms, 5×5×5 k-mesh, 8 steps) to 86 s (28 atoms, 160 k-points, 4 steps) on 16 vCPUs (AMD EPYC), summing to 3.7 min.", "r²SCAN single point with band energies, 3 runs (28 atoms, 160 k-points, spin-polarised): from 89 s (bands at 22 k-points) to 2.6 min (bands at 106 k-points) on 16 vCPUs (AMD EPYC), summing to 5.8 min.", "r²SCAN single point with density of states (28 atoms, 32 k-points, 256-point k-mesh for the density of states, spin-polarised): 41 s on 16 vCPUs (AMD EPYC).", "r²SCAN+SOC single point with density of states (28 atoms, 32 k-points, 256-point k-mesh for the density of states): 2.9 min on 16 vCPUs (AMD EPYC).", "r²SCAN+SOC single point with band energies (28 atoms, 32 k-points, bands at 14 k-points): 1.9 min on 16 vCPUs (AMD EPYC).", "Together these used 5.2 vCPU-hours."]}}